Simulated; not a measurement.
{"formula": "Ca2SnO2Se2", "space_group": "C2/m", "property": "large polarons", "method": {"name": "r²SCAN, by Fröhlich's model and Feynman's solution of it, from the band masses, the Born charges and the vibrations at Γ", "program": "dft", "known_error": "In our tests on six simple semiconductors and halides, the electrons' coupling lay within 20% of the value that follows from measurements in five (listed by Devreese, arXiv:cond-mat/0004497) and was half of it in CuCl (whose measured phonon we took from memory), and holes, edges of d or f bands and compounds of Pb, Bi or Po weren't tested."}, "notes": ["Spin–orbit coupling is left out. Where an edge is made of the levels of Sn or Se, other than s levels, it can change that carrier's mass severalfold, and the other values change with the mass.", "Masses are in electron masses, at the polar phonons' energy from each band edge, and α is the Fröhlich coupling. The model leaves out short-range forces, which can trap a carrier whatever its α.", "Here k is in the reciprocal vectors of the cell that is given.", "The remaining notes are on the crystal's structure and ground state.", "The gap in r²SCAN is typically 20 to 30% too narrow, by our tests."], "structure": {"cell": {"a": 11.909, "b": 3.818, "c": 7.106, "beta": 121.85}, "sites": [["Ca", "4i", 0.1965, 0, 0.7574], ["Sn", "2a", 0, 0, 0], ["O", "4i", 0.1886, 0, 0.0773], ["Se", "4i", 0.4398, 0, 0.6857]], "relaxed_in": "r²SCAN", "starting_structure": "a calculated one from the Alexandria database"}, "values": {"electron_frohlich_coupling": 2.69, "electron_polaron_binding_meV": 107, "electron_polaron_mass_m_e": 2.2, "hole_frohlich_coupling": 2.11, "hole_polaron_binding_meV": 83, "hole_polaron_mass_m_e": 1.0, "mean_longitudinal_polar_phonon_meV": 38}, "ground_state": {"method": "r²SCAN", "program": "dft", "energy_above_hull_meV_per_atom": 58, "magnetic_order": "none"}, "notes_on_the_results": {"notes": ["ε∞ is 5.50 and ε₀ is 16.7, and 1/ε∞ − 1/ε₀, as a mean over directions, is 0.121. The longitudinal polar modes that screen most lie between 20 and 74 meV. One mean stands for them only roughly.", "Electrons, at the zone-boundary point k = (0.5, 0.5, 0): the conductivity mass is 1.2, and α uses ⟨√m⟩² = 1.3. Summed over the polar modes, α is 2.69, and with a mean phonon of 38 meV the length √(ħ/2mω) is 8.8 Å. The polaron is bound by 107 meV, and its mass is 2.2. With the band's anisotropy, the coupling is taken to add to the polaron's mass as α = 2.99 would in a round band. By direction and band, the masses run from about 0.66 to 2.2 or more, so one mass stands for them only roughly.", "Holes, at the zone-boundary point k = (1, 0, 0): the conductivity mass is 0.52, and α uses ⟨√m⟩² = 0.79. Summed over the polar modes, α is 2.11, and with a mean phonon of 38 meV the length √(ħ/2mω) is 11.2 Å. The polaron is bound by 83.1 meV, and its mass is 1.0. With the band's anisotropy, the coupling is taken to add to the polaron's mass as α = 3.14 would in a round band. By direction and band, the masses run from about 0.20 to 3.2 or more, so one mass stands for them only roughly. Another valley at a point near k = (0, 0.47, 0), 0.06 eV further from the gap, is left out."]}, "run_times": {"this_property": ["r²SCAN DFPT Γ-point phonons, permittivity and Born charges with their ground state (7 atoms, 120 k-points, further k-points of its own for the field's response): 49 s on 16 vCPUs (Intel Xeon).", "r²SCAN single point with band energies, 5 runs (7 atoms, 72 k-points): from 7 s (bands at 16 k-points) to 15 s (bands at 189 k-points) on 4 vCPUs (Intel Xeon), summing to 53 s.", "Together these used 17 vCPU-minutes."]}}